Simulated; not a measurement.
{"formula": "Ca6GaN5", "space_group": "P6_3/mcm", "property": "point defect", "of": {"defect": "Mg on Ga's site"}, "method": {"name": "r²SCAN supercell at one k-point, searched from several starting structures in PBEsol, corrected for its size, and set against HSE06's band edges", "program": "VASP 6.6.1, with our DFT code for the band edges and the permittivity, and pydefect 0.10.1 for the correction", "known_error": "Twenty-four acceptors' levels were 0.26 eV from measured ones on average, and mostly too deep, and localised holes were up to 0.8 eV too deep; formation energies were 0.5 eV off for Schottky and Frenkel pairs, nearly all in halides, and a like calculation of neutral oxygen vacancies was 0.8 eV off."}, "notes": ["Charges from +1 to −1 were calculated, in a supercell of 72 atoms whose images lie 10.9 Å apart. There, at one mean-value k-point, away from Γ, VASP relaxed nine defect structures with PBEsol, and then, with r²SCAN, the best at each charge that the defect held. A relaxation stops, often at its first step in the second functional, once it is predicted to gain under 4 meV more in the first or 8 meV in the second, and that gain is counted. One that runs out of steps may have up to 50 meV left. The size correction (after Kumagai and Oba) uses a static permittivity of 13.4 to 14.7 by axis.", "N₂ is taken as no richer than at 1000 K and 1 bar, and all else is at 0 K.", "Only the nearest neighbours are listed, so longer bonds may be left out."], "values": {"host_band_gap_eV": 1.63, "stable_charges": [0, -1], "further_charges_may_be_stable": true, "transition_levels": [{"charges": "0/-1", "above_valence_band_eV": 0.63, "below_conduction_band_eV": 1.0, "kind": "hole localised at the defect"}], "formation_energy_with_fermi_level_at_valence_band_top_eV": {"0": 1.81, "-1": 2.44}, "formation_energy_with_fermi_level_in_mid_gap_eV": 1.62, "growth_for_these_energies": {"favours_the_defect": "most", "chemical_potentials_from_elements_at_0_K_eV": {"Mg": -0.97, "Ga": -1.15}, "in_equilibrium_with": ["N₂ gas at 1000 K and 1 bar", "solid Ca₃N₂ from the Materials Project", "solid CaMg₂N₂ from the Materials Project"]}, "unpaired_electrons": {"0": 1, "-1": 0}, "capture_of_a_carrier": {"charge_before": 0, "captures": "electron", "zero_phonon_line_eV": 1.0, "relaxation_energy_eV": 0.5, "mean_phonon_energy_meV": 54, "huang_rhys_factor": 9.1, "classical_barrier_to_nonradiative_capture_eV": 0.13, "emission_peak_if_radiative_eV": 0.51, "emission_width_at_300_K_eV": 0.44}}, "structure": {"cell": {"a": 6.287, "c": 12.131}, "sites": [["Ca", "12k", 0.4099, 0, 0.1228], ["Ga", "2a", 0, 0, 0.25], ["N", "4d", "1/3", "2/3", 0], ["N", "6g", 0.7036, 0, 0.25]], "relaxed_in": "r²SCAN", "starting_structure": "a calculated one from the Materials Project"}, "ground_state": {"method": "r²SCAN", "program": "our DFT code", "energy_above_hull_meV_per_atom": 0, "magnetic_order": "none"}, "notes_on_the_results": {"notes": ["Aligned by the mean electrostatic potential, HSE06's valence-band top lies 0.47 eV below r²SCAN's, and its conduction-band bottom 0.10 eV above r²SCAN's, whose gap is 1.06 eV with the supercell's settings. Unless it is said below, a deep level stays put while those edges move, so its depth changes by that edge's shift.", "At the level (0/−1) the hole is localised on a pair of N that were 3.39 Å apart. Its energy is taken from the orbital that it empties, in the distorted cell with that orbital filled, since r²SCAN would spread it out, and moves with the valence-band top from r²SCAN to HSE06. It isn't known whether the defect can turn positive, since no starting structure put a second hole into the first one's distortion.", "At a charge of −1, it has 3 N at 1.96 Å, where Ga had 3 N at 1.86 Å. At a charge of 0 the defect has the localised hole. It is shared by two N, which close from 3.39 to 3.19 Å and hold 40% and 33% of its orbital.", "At a charge of 0 the defect can capture an electron from the conduction-band bottom, which frees 1.00 eV. The atoms then move, by 1.3 amu^½ Å in mass-weighted distance, and give 0.50 eV to phonons, so the emission peaks at 0.51 eV. Of that relaxation, 0.21 eV is the correction for the cell's size, mostly for the ions' polarisation beyond it. The motion and its forces are only those within the cell. By the forces that set off that motion, the phonons' mean energy is 54 meV, and so the Huang–Rhys factor is 9.1. That makes the band 0.39 eV wide at half its height in the cold, and 0.44 eV at 300 K. The two states' parabolas cross 0.13 eV up, which is the classical barrier to capture without light. Any error in HSE06's gap passes into these energies. Stiff modes rule the phonons' mean energy, so the Huang–Rhys factor is a lower bound. In our tests in GaN, this method's emission peaks were 0.15 to 0.9 eV too low.", "By this method a hole also traps itself in the perfect crystal, by 0.24 eV, so no more than the rest of its depth binds it to the defect.", "The remaining notes are on the crystal's structure and ground state.", "At its size, the gap in r²SCAN is typically 20 to 40% too narrow, by our tests, and can be under half the real one."]}, "run_times": {"this_property": ["Our DFT code, r²SCAN single point (24 atoms, 32 k-points): 11 s on 4 vCPUs (AMD EPYC).", "Our DFT code, HSE06 single point with band energies (24 atoms, 75 k-points, bands at 1 k-point): 2.5 min on 16 vCPUs (AMD EPYC).", "Our DFT code, r²SCAN single point with band energies (24 atoms, 75 k-points, bands at 4 k-points): 15 s on 4 vCPUs (AMD EPYC).", "Our DFT code, r²SCAN DFPT Γ-point phonons, permittivity and Born charges with their ground state (24 atoms, 75 k-points, further k-points of its own for the field's response): 82 s on 16 vCPUs (AMD EPYC).", "pydefect, finite-size charge corrections, 12 runs: 2 to 4 s each on 4 vCPUs (AMD EPYC), summing to 27 s.", "Its runs, timed or not, include those on the perfect crystal, and any on an element, but not those behind its hull of competing phases."]}}